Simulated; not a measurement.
{"material": "amorphous SiO₂/largely crystalline HfO₂ with an oxide layer of 75% Mg and 25% Ge", "family": "dipole layers between amorphous silica and largely crystalline hafnia", "design": {"dopant": "Ge", "codopant": "Mg", "share": 75}, "added_cations_1e14_per_cm2": {"Ge": 1.81, "Mg": 5.44}, "method": "Learned potentials made this structure. NEP89 quenched the two films, and PET-MAD relaxed them, and then, with every mass set to 25 u, melted the middle of the stack at 5000 K, held it at 3200 K for 4.5 ps, cooled it to 1400 K in 9 ps and then to 100 K, and relaxed it. r²SCAN at 500 eV (PAW, Γ point, dipole correction) then relaxed it for up to 12 steps, towards 0.12 eV/Å. Atoms tagged 0 stayed where the potentials put them, and those tagged 2 moved as one body. The undoped stacks' and crystalline oxides' values were calculated beforehand in the DFT code, with the same PAW files. A threshold shift is the vacuum step of a blank, which is the same stack with a layer of HfO₂, less this stack's.", "check_against_measurements": "This method missed its check: for six elements, differences between mean shifts were 0.32 V off, where 0.25 was allowed and predicting no change gives 0.44. That supports a large change's direction, and not its size. The other quantities are unchecked. No measured shift was compared for Ge.", "limits": "There is no silicon channel, gate metal or fixed charge, and the layer was put at the interface by hand. The potentials have no explicit long-range electrostatics. PET-MAD's energies favour large dipoles more than r²SCAN's do, so it probably exaggerates differences between layers. The slab's free faces can set its gap. The melt's height is fixed by an assumed volume for each oxide, which the added thickness mostly repeats.", "note": "This is one small glass. Its step scatters from glass to glass by 0.6 to 1.2 V, depending on the layer, so only the mean of many is a prediction. A state's shares are as the DFT code divides it among the atoms, and another division would give other shares.", "zero_of_the_shifts": "The blank only adds HfO₂ to HfO₂, which should shift nothing, yet its vacuum step lies 0.26 ± 0.05 V from that of the stack with no layer, for an unknown cause. So the zero of these shifts is unsure by about that much, and those from the blank were mostly more negative than the measured ones.", "threshold_shift_of_all_cells_V": {"mean": -0.305, "standard_error": 0.086, "cells": 127, "mean_from_the_stack_with_no_layer": -0.042}, "r2SCAN": {"vacuum_step_hafnia_less_silica_eV": -1.725, "slab_gap_eV": 3.782, "highest_filled_state_shares": {"O": 0.94, "Si": 0.04, "Hf": 0.0, "Ge": 0.0, "Mg": 0.01}, "lowest_empty_state_shares": {"O": 0.39, "Si": 0.0, "Hf": 0.61, "Ge": 0.0, "Mg": 0.0}, "threshold_shift_V": 0.05, "largest_force_left_eV_per_angstrom": 0.077, "dopants": {"Ge": {"effective_coordination_number": 4.11, "oxygen_bond_angstrom": 1.785, "share_of_its_oxygens_on_Si": 0.33, "share_of_its_oxygens_on_Hf": 0.44}, "Mg": {"effective_coordination_number": 4.41, "oxygen_bond_angstrom": 2.058, "share_of_its_oxygens_on_Si": 0.29, "share_of_its_oxygens_on_Hf": 0.67}}, "Si_O_Si_bridges": 44, "oxygens_on_one_Si": 8, "O_O_bonds": 0}, "structure_from_the_learned_potentials": {"cell_angstrom": [10.5, 10.5, 28.0], "elements": "O O O Si O O O Si Si Si O O O O Si O O O O O O O O O O Si Si O O O Si Si O Si O O Si O O O Si Si Si O Si O O Si O O O O O O O O Si O Si O O Si Si O Si O Si Si O Si O O O Hf O O Hf O O Hf O O O Hf O O Hf Hf Hf O O Hf Hf O O O Hf Hf O O O O O O O Hf O Hf Hf Hf O O O O O O O Hf O O Hf O O Hf O Hf O O O Hf Hf O Hf O O O O O O O O Hf Hf O Ge O O O O O Mg O Ge Mg O O Mg Mg Mg O Mg O", "tags": "100111011010110110000010100110101110001000001010011100100010110000110111221221111112122221112211212222122111121212221111221121111111212112222121111111111111111111", "positions_angstrom": [[9.36, 2.979, 13.142], [8.244, 7.063, 5.013], [1.873, 1.411, 6.832], [2.756, 5.364, 11.04], [1.676, 5.811, 12.262], [2.423, 6.522, 10.005], [1.326, 9.439, 7.102], [7.504, 6.336, 11.032], [9.978, 2.621, 9.504], [7.905, 9.722, 8.309], [6.881, 1.862, 13.87], [9.821, 8.393, 6.292], [6.664, 7.756, 11.15], [2.07, 2.983, 12.424], [4.308, 3.884, 6.222], [4.297, 8.553, 16.321], [5.246, 3.479, 10.326], [9.495, 9.501, 8.638], [7.973, 9.884, 5.098], [5.726, 4.216, 5.498], [7.394, 2.097, 5.366], [3.8, 10.243, 7.327], [0.367, 0.933, 12.294], [7.485, 3.846, 7.415], [7.692, 5.962, 9.415], [7.238, 3.66, 5.802], [0.405, 1.994, 6.582], [0.936, 2.308, 10.17], [6.74, 5.076, 11.706], [1.698, 5.361, 7.568], [6.898, 0.409, 13.223], [2.68, 9.256, 7.949], [2.798, 4.077, 10.023], [2.99, 9.604, 10.882], [8.995, 1.911, 10.643], [7.784, 0.582, 7.428], [1.443, 4.853, 6.038], [3.001, 4.612, 5.527], [4.214, 5.555, 11.65], [8.394, 4.509, 5.024], [8.338, 4.94, 8.273], [3.43, 1.327, 7.222], [1.965, 6.646, 8.508], [0.536, 7.417, 8.565], [6.092, 9.243, 10.811], [4.382, 4.26, 7.826], [9.388, 4.116, 9.27], [0.031, 8.687, 7.694], [7.431, 8.528, 7.27], [2.247, 9.657, 9.454], [4.503, 9.152, 10.564], [6.213, 0.006, 11.824], [0.649, 3.451, 5.945], [0.347, 5.81, 5.235], [6.918, 9.767, 9.533], [4.195, 2.248, 6.135], [9.213, 5.822, 5.55], [9.158, 5.789, 7.177], [5.305, 4.327, 11.762], [9.852, 1.128, 5.702], [4.171, 3.735, 17.629], [1.617, 1.732, 11.537], [8.248, 0.815, 5.874], [3.086, 7.684, 7.889], [8.273, 8.459, 5.855], [10.147, 2.132, 7.977], [1.704, 7.43, 12.89], [4.075, 3.424, 9.214], [3.798, 1.894, 8.694], [9.375, 1.627, 12.215], [2.809, 0.627, 11.458], [2.302, 8.527, 11.857], [9.31, 0.833, 20.711], [5.386, 9.67, 21.412], [0.835, 3.967, 17.545], [4.112, 2.527, 22.609], [5.585, 5.991, 21.099], [9.125, 1.319, 17.931], [9.724, 7.515, 20.212], [2.477, 4.212, 18.795], [7.736, 5.486, 14.328], [1.61, 3.387, 14.902], [1.356, 9.034, 16.282], [3.005, 7.553, 22.356], [10.201, 0.654, 15.236], [1.218, 4.203, 20.916], [5.479, 2.457, 21.069], [7.939, 0.791, 22.247], [0.548, 6.2, 20.899], [8.459, 9.247, 17.053], [6.388, 0.198, 16.813], [6.885, 8.876, 15.837], [2.765, 4.206, 22.218], [3.566, 9.508, 22.804], [9.127, 3.562, 20.238], [7.333, 6.718, 20.076], [0.147, 2.402, 21.176], [10.369, 10.1, 16.918], [6.185, 7.939, 21.901], [7.034, 5.778, 22.596], [3.972, 4.11, 20.573], [6.5, 4.176, 20.692], [4.908, 6.055, 18.861], [8.899, 9.312, 22.209], [1.311, 8.148, 21.446], [7.755, 3.555, 14.591], [2.823, 7.376, 14.06], [7.44, 0.257, 18.577], [8.415, 3.308, 18.258], [8.16, 7.412, 21.77], [9.069, 3.332, 16.147], [9.308, 2.46, 22.728], [6.717, 2.297, 18.595], [1.634, 2.536, 22.781], [1.736, 5.962, 22.66], [1.289, 0.544, 21.24], [2.927, 8.96, 18.672], [8.404, 7.444, 18.451], [7.709, 5.143, 17.896], [1.501, 1.046, 17.159], [10.397, 9.641, 20.647], [4.039, 7.58, 20.697], [0.631, 9.827, 18.846], [2.419, 0.511, 19.002], [6.323, 10.348, 22.987], [5.117, 1.951, 16.746], [5.814, 9.356, 19.344], [8.476, 9.302, 19.483], [6.535, 7.449, 17.305], [4.652, 8.049, 18.514], [0.468, 2.479, 16.129], [2.328, 6.388, 16.707], [8.072, 4.104, 22.094], [4.001, 0.812, 17.934], [6.602, 0.729, 20.682], [1.777, 6.073, 19.281], [10.35, 5.643, 14.466], [6.833, 2.543, 22.577], [9.464, 5.836, 22.106], [3.989, 0.731, 20.733], [4.19, 5.819, 22.618], [5.747, 5.211, 17.205], [2.865, 0.927, 22.38], [1.844, 2.365, 19.528], [9.034, 6.644, 13.786], [8.48, 8.174, 14.578], [10.088, 6.999, 17.548], [8.826, 6.545, 11.98], [3.908, 1.425, 15.308], [4.873, 5.996, 15.614], [1.472, 7.722, 17.969], [6.326, 9.796, 14.214], [3.501, 7.067, 15.619], [3.033, 10.255, 16.199], [6.342, 3.513, 16.09], [0.241, 7.962, 13.285], [9.93, 9.674, 13.796], [3.391, 2.8, 13.944], [0.706, 4.225, 13.346], [8.548, 0.312, 12.82], [0.465, 5.662, 16.358], [4.983, 3.531, 13.084]]}, "structure_after_r2SCAN": {"cell_angstrom": [10.5, 10.5, 28.0], "elements": "O O O Si O O O Si Si Si O O O O Si O O O O O O O O O O Si Si O O O Si Si O Si O O Si O O O Si Si Si O Si O O Si O O O O O O O O Si O Si O O Si Si O Si O Si Si O Si O O O Hf O O Hf O O Hf O O O Hf O O Hf Hf Hf O O Hf Hf O O O Hf Hf O O O O O O O Hf O Hf Hf Hf O O O O O O O Hf O O Hf O O Hf O Hf O O O Hf Hf O Hf O O O O O O O O Hf Hf O Ge O O O O O Mg O Ge Mg O O Mg Mg Mg O Mg O", "tags": "100111011010110110000010100110101110001000001010011100100010110000110111221221111112122221112211212222122111121212221111221121111111212112222121111111111111111111", "positions_angstrom": [[9.517, 2.731, 13.08], [8.244, 7.063, 5.013], [1.873, 1.411, 6.832], [2.868, 5.317, 10.994], [1.81, 5.667, 12.237], [2.454, 6.478, 9.991], [1.326, 9.439, 7.102], [7.58, 6.26, 11.038], [9.996, 2.604, 9.496], [7.905, 9.722, 8.309], [7.006, 1.674, 13.82], [9.821, 8.393, 6.292], [6.766, 7.691, 11.195], [2.181, 2.793, 12.374], [4.308, 3.884, 6.222], [4.575, 8.183, 16.192], [5.343, 3.438, 10.259], [9.495, 9.501, 8.638], [7.973, 9.884, 5.098], [5.726, 4.216, 5.498], [7.394, 2.097, 5.366], [3.8, 10.243, 7.327], [0.458, 0.726, 12.126], [7.485, 3.846, 7.415], [7.699, 5.951, 9.407], [7.238, 3.66, 5.802], [0.405, 1.994, 6.582], [0.966, 2.28, 10.146], [6.833, 4.989, 11.701], [1.698, 5.361, 7.568], [7.002, 0.221, 13.174], [2.68, 9.256, 7.949], [2.861, 4.018, 10.022], [3.051, 9.485, 10.869], [9.029, 1.812, 10.585], [7.784, 0.582, 7.428], [1.443, 4.853, 6.038], [3.001, 4.612, 5.527], [4.339, 5.504, 11.573], [8.394, 4.509, 5.024], [8.338, 4.94, 8.273], [3.43, 1.327, 7.222], [1.965, 6.646, 8.508], [0.536, 7.417, 8.565], [6.126, 9.134, 10.805], [4.382, 4.26, 7.826], [9.387, 4.098, 9.28], [0.031, 8.687, 7.694], [7.431, 8.528, 7.27], [2.261, 9.596, 9.47], [4.545, 8.987, 10.531], [6.197, -0.11, 11.828], [0.649, 3.451, 5.945], [0.347, 5.81, 5.235], [6.932, 9.71, 9.543], [4.195, 2.248, 6.135], [9.213, 5.822, 5.55], [9.158, 5.789, 7.177], [5.398, 4.244, 11.715], [9.852, 1.128, 5.702], [4.428, 3.317, 17.475], [1.699, 1.598, 11.444], [8.248, 0.815, 5.874], [3.086, 7.684, 7.889], [8.273, 8.459, 5.855], [10.147, 2.132, 7.977], [1.856, 7.26, 12.878], [4.133, 3.4, 9.199], [3.798, 1.894, 8.694], [9.471, 1.417, 12.106], [2.925, 0.522, 11.411], [2.367, 8.439, 11.878], [9.603, 0.376, 20.569], [5.679, 9.212, 21.27], [1.124, 3.538, 17.475], [4.406, 2.07, 22.467], [5.878, 5.533, 20.957], [9.365, 0.926, 17.81], [10.016, 7.058, 20.059], [2.78, 3.776, 18.692], [7.917, 5.217, 14.312], [1.772, 3.093, 14.843], [1.617, 8.639, 16.152], [3.299, 7.095, 22.214], [10.398, 0.277, 15.117], [1.511, 3.746, 20.774], [5.772, 2.0, 20.927], [8.233, 0.333, 22.105], [0.841, 5.742, 20.757], [8.66, 8.84, 16.971], [6.636, -0.167, 16.713], [7.045, 8.531, 15.748], [3.059, 3.749, 22.076], [3.86, 9.05, 22.662], [9.406, 3.111, 20.097], [7.608, 6.269, 19.943], [0.44, 1.944, 21.034], [10.603, 9.663, 16.764], [6.478, 7.481, 21.759], [7.327, 5.32, 22.454], [4.265, 3.653, 20.431], [6.793, 3.718, 20.55], [5.155, 5.599, 18.719], [9.193, 8.854, 22.067], [1.604, 7.69, 21.304], [8.028, 3.288, 14.542], [3.062, 7.192, 13.961], [7.711, -0.177, 18.477], [8.612, 2.89, 18.148], [8.454, 6.954, 21.628], [9.348, 2.993, 16.07], [9.602, 2.003, 22.586], [6.937, 1.863, 18.542], [1.928, 2.079, 22.639], [2.029, 5.504, 22.518], [1.583, 0.087, 21.098], [3.178, 8.516, 18.556], [8.652, 6.999, 18.309], [7.98, 4.761, 17.799], [1.727, 0.617, 17.032], [10.69, 9.183, 20.505], [4.332, 7.123, 20.555], [0.865, 9.39, 18.691], [2.679, 0.062, 18.85], [6.616, 9.89, 22.845], [5.349, 1.564, 16.608], [6.068, 8.91, 19.195], [8.717, 8.845, 19.395], [6.761, 7.018, 17.171], [4.897, 7.601, 18.401], [0.706, 2.086, 16.06], [2.57, 6.015, 16.547], [8.365, 3.646, 21.952], [4.228, 0.375, 17.744], [6.896, 0.271, 20.54], [2.07, 5.637, 19.145], [10.511, 5.348, 14.388], [7.126, 2.085, 22.435], [9.757, 5.379, 21.964], [4.282, 0.273, 20.591], [4.484, 5.361, 22.476], [6.018, 4.844, 17.048], [3.158, 0.469, 22.238], [2.159, 1.913, 19.407], [9.209, 6.381, 13.737], [8.634, 7.904, 14.494], [10.349, 6.594, 17.41], [8.938, 6.397, 11.945], [4.131, 1.102, 15.154], [5.079, 5.608, 15.467], [1.721, 7.309, 17.832], [6.561, 9.548, 14.15], [3.742, 6.718, 15.481], [3.272, 9.883, 16.022], [6.662, 3.121, 16.074], [0.38, 7.711, 13.299], [9.978, 9.406, 13.666], [3.549, 2.528, 13.846], [0.874, 3.975, 13.288], [8.631, 0.108, 12.691], [0.725, 5.223, 16.255], [5.053, 3.392, 12.99]]}, "run_times": ["melt and quench of 2 cells with the learned potential PET-MAD, 64 runs (162 atoms): 1,965 to 5,062 s each on 4 vCPUs (AMD EPYC, Intel Xeon).", "r²SCAN relaxation, 128 runs (162 atoms): 95 to 1,274 s each on 16 vCPUs (AMD EPYC, Intel Xeon).", "HSE06 single point, 3 runs (162 atoms): 422 to 584 s each on 16 vCPUs (AMD EPYC)."]}